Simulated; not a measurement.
{"formula": "Hf3NbS8", "space_group": "R-3m", "property": "magnetic ground state among collinear orders", "method": {"name": "r²SCAN+rVV10", "program": "dft", "known_error": "On metals with no moment on V to Ni or in an f shell in our tests, it told rightly whether a magnet has a net moment or is an antiferromagnet in 4 of 7, gave moments to 7 of 18 that have no magnetic order, and made weak magnets' moments several times too large. Its competing phases and elements may have used any of our builds. Put on one zero, their energies agreed within 0.13 meV per atom in nine of ten, but about one magnetic run in fifty ended in another state."}, "notes": ["The moments are spins alone, and a site's is that within a sphere whose radius is about 0.4 of its atom's shortest bond.", "The values with spin–orbit coupling rest on a further run, with no atom moved and the spins started along c. All the others leave it out."], "caution": "Some of these results are doubtful; see the notes after them.", "values": {"magnetic_order": "antiferromagnetic", "kind_of_order_is_decided_in_this_method": true, "net_moment_μB_per_formula_unit": 0.0, "site_moments_μB": {"Nb": [0.45, -0.45]}, "with_spin_orbit": {"sizes_of_spin_moments_μB": {"Nb": 0.21}}, "without_it_on_the_same_k_points": {"sizes_of_spin_moments_μB": {"Nb": 0.21}}, "list_of_orders": [{"order": "the ground state's order (spins opposed in none of the Nb–Nb pairs at 7.16 Å, all at 7.26 Å and all at 7.29 Å)", "energy_meV_per_magnetic_atom": -9.1}, {"order": "parallel spins", "energy_meV_per_magnetic_atom": 0}, {"order": "no moments", "energy_meV_per_magnetic_atom": 13.7}, {"order": "spins opposed in 2/3 of the Nb–Nb pairs at 7.16 Å, none at 7.26 Å and half at 7.29 Å (0.2 μB on Nb)", "energy_meV_per_magnetic_atom": 21}]}, "structure": {"cell": {"a": 7.155, "c": 17.963}, "sites": [["Hf", "9d", 0.5, 0, 0.5], ["Nb", "3b", 0, 0, 0.5], ["S", "6c", 0, 0, 0.248], ["S", "18h", 0.164, 0.836, 0.5809]], "relaxed_in": "r²SCAN+rVV10", "starting_structure": "a calculated one from the Alexandria database"}, "ground_state": {"method": "r²SCAN+rVV10", "program": "dft", "energy_above_hull_meV_per_atom": 52}, "notes_on_the_results": {"notes": ["By their coarse meshes of k-points, the list's energies can be several meV off.", "The crystal's relaxation began in space group C2/m with 12 atoms in the primitive cell, and ended within 0.03 Å of the higher symmetry of space group R-3m.", "Spins are parallel out to 7.15 Å, and opposed in all of the Nb–Nb pairs at 7.27 Å and in all at 10.20 Å. The spins form alternating (001) layers, 6.0 Å apart. With its spins parallel, the net moment is 0.93 μB per formula unit, which counts the spin outside the spheres too. DFT often gives a metal weak moments that the real one lacks, so this one's may not be real.", "This is the lowest state found from 11 collinear starts. The list's distances and energies, per Nb, are from rougher runs with fewer k-points, on the structure relaxed from parallel spins. With the two compared states relaxed and with the full k-points, this state lies 11.0 meV per Nb below parallel spins. The list leaves out further states, from +21 up.", "The ground state's Fermi level lies about 0.4 eV above a gap of about 0.6 eV, with 2 electrons between them for every 24 atoms."]}}